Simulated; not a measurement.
{"formula": "Rb3CmF8", "space_group": "I4/mmm", "property": "effective masses", "method": {"name": "r²SCAN without spin–orbit coupling or phonons, as the bare bands' conductivity masses, averaged over each edge's carriers at 300 K", "program": "The DFT code and BoltzTraP2 26.3.1"}, "notes": ["A carrier's mass is the harmonic mean over directions.", "The distance to the next band is the least at one k-point, among the states within 0.1 eV of the edge.", "The masses are averaged over magnetic domains.", "A density-of-states mass is that of one band with both spins which would hold as many carriers.", "The moments are held in their order, which a real crystal may have lost at 300 K. Another order, even of nearly the same energy, can halve or double a heavy mass.", "In reality an actinide's 5f bands are much changed by spin–orbit coupling and by correlation, which are left out, so the figures for any edge that is made of them are only a rough guide.", "Coordinates of k are in the reciprocal axes of the conventional cell.", "The remaining notes are on the crystal's structure and ground state.", "Nearly all the compounds of Cm from which the hull is built are copies of like elements' compounds, so a missing competing phase is likelier than usual.", "A partly filled 5f shell has several states in r²SCAN, and a calculation can end in one that is up to 0.1 eV per atom above the lowest, with another gap and another ranking of the magnetic orders.", "The ground state's moments on curium are the spins alone, without the orbital moments that spin–orbit coupling brings. The real moments on curium, and their order, may be quite different, or they may vanish.", "r²SCAN puts the filled 5f levels of curium too high and the empty ones too low, so the real gap may be much wider than r²SCAN's, as it was by 1.5 to 2 eV in our tests of three dioxides.", "r²SCAN can choose the wrong magnetic order, or give one to a crystal that really has none."], "caution": "Some of these results are doubtful; see the notes after them.", "values": {"electron_mass_mₑ": 17, "electron_masses_by_direction_mₑ": {"in the ab plane": 17, "along c": 17}, "electron_density_of_states_mass_mₑ": 8.2, "effective_density_of_conduction_states_at_300_K_per_cm3": 5.9e+20, "conduction_bottom_at": "near k = (0.3, 0.3, 0)", "distance_to_the_next_conduction_band_of_its_spin_eV": 0.72, "distance_to_the_conduction_bottom_of_the_other_spin_eV": 2.51, "hole_mass_mₑ": 12, "hole_masses_by_direction_mₑ": {"in the ab plane": 10, "along c": 18}, "hole_density_of_states_mass_mₑ": 9.4, "effective_density_of_valence_states_at_300_K_per_cm3": 7.2e+20, "valence_top_at": "zone-boundary point k = (0, 0, 1)", "distance_to_the_next_valence_band_of_its_spin_eV": 0.0, "distance_to_the_valence_top_of_the_other_spin_eV": 0.36}, "structure": {"cell": {"a": 6.138, "c": 12.188}, "sites": [["Rb", "2a", 0, 0, 0], ["Rb", "4d", 0, 0.5, 0.25], ["Cm", "2b", 0, 0, 0.5], ["F", "16m", 0.206, 0.206, 0.3948]], "relaxed_in": "r²SCAN", "starting_structure": "a guess, made by putting other elements into another crystal's structure, with its cell estimated from like compounds, by learned potentials and a fit to DFT's volumes"}, "ground_state": {"method": "r²SCAN", "program": "dft", "energy_above_hull_meV_per_atom": 2, "magnetic_order": "ferromagnetic", "kind_of_order_is_decided_in_this_method": false}, "notes_on_the_results": {"notes": ["HSE06 puts the valence top at Γ, so the holes' masses may differ from these.", "The gap of these bands, 0.17 eV, is well under HSE06's, 1.12, so their edges may be other states than the real ones, or have other shapes.", "The remaining notes are on the crystal's structure and ground state.", "The magnetic order is undecided, since the lowest states are too close to rank with confidence.", "A distortion to a lower symmetry strains the crystal by up to 0.5% and shifts atoms by up to 0.03 Å, which is averaged out in the structure that is given."], "on_the_method": {"known_error": "We have no test on magnets or on bands as narrow as its electrons' and holes', whose masses depend strongly on the functional, and whose real carriers often hop as small polarons."}}, "run_times": {"this_property": ["r²SCAN single point with band energies, 4 runs (12 atoms, 180 k-points, spin-polarised): from 32 s (bands at 48 k-points) to 63 s (bands at 267 k-points) on 16 vCPUs (Intel Xeon), summing to 3.5 min.", "BoltzTraP2, band interpolation and Boltzmann transport (12 atoms, 9 bands, 275 irreducible k-points): 5 s on 4 vCPUs (AMD EPYC).", "Together these used 56 vCPU-minutes."]}}